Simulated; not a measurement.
{"film": "W", "face": "W(110)", "precursor": "W((CH3)3CN)2(N(CH3)2)2", "co_reactants": ["HI", "H2"], "about": "A calculated cycle of thermal atomic layer deposition (ALD), in growth on one face of the film itself, so it says nothing of nucleation on another material. Its values are calculated, and use a measurement only where they say so. The precursor and the process may never have been tried, and volatility wasn't calculated. * marks an adsorbed species, (g) a gas and (s) a solid. Formulas show which atoms are joined, and no multiple bonds.", "caveat": "In rev-vdW-DF2's tests of this slab with Cl, CO and an adatom, a finer k-mesh than the energies' moved an energy of adsorption by up to 0.04 eV (2.1%), a wider cell (where the site was the same) by 0.010 eV (0.5%), and more held layers by 0.02 eV (0.8%), where the percentages are of those energies' mean size.", "series": ["Thermal ALD on W(110) with HI and then H2, in which the metal's precursor changes", "Thermal ALD on W(110) from W((CH3)3CN)2(N(CH3)2)2, in which the co-reactant changes", "Thermal ALD from W((CH3)3CN)2(N(CH3)2)2 and HI and then H2, in which the film or its face changes"], "conditions": "W((CH3)3CN)2(N(CH3)2)2 at 10 Pa for 2 s, then HI at 100 Pa for 10 s, then H2 at 100 Pa for 10 s, each followed by 5 s in vacuum.", "method": {"slab": "The slab was cut from the crystal at rev-vdW-DF2's lattice (a = 3.172 Å), and is 6.7 Å thick, with its lowest 50% of atoms held.", "dft": "Plane-wave PAW DFT in our DFT code. Each adsorbed fragment and each step was calculated alone on a slab about 11 to 14 Å wide. Learned potentials proposed poses and paths, and rev-vdW-DF2 gave the structures and the adsorbates' harmonic vibrations. r²SCAN+rVV10, optB88-vdW and RPBE are single points on those. optB88-vdW is close kin to rev-vdW-DF2, so their agreement shows little. RPBE has no dispersion, and can leave a molecule unbound on those structures, which acts as a false barrier to its landing, so its kinetics means little for bulky precursors.", "network": "The steps were listed by rule: the loss of each ligand, the scissions of small fragments, chosen transfers of H and of ligands, and the ways to volatile products. A step outside that list may be faster. A metal complex or silane that any of our cycles doses is taken only in the pose in which it lands, even where a step makes it on the face. Some have a form that is lower by 0.2 to about 2 eV, so such a step can be far too slow. A larger ligand breaks down only by the one or two routes that a rough search with the learned potential PET-MAD found easiest, and takes H in one order. That choice matters: for one Ru precursor, adding other cycles' carbon fragments cut the growth 7 to 600 times, and the precursor's own deposition thousands of times.", "rates": "Harmonic transition-state theory, on the adsorbates' own modes less a saddle's lowest, with those under 50 cm⁻¹ raised to that, and ideal gases with their full entropy. There's no tunnelling, and equivalent paths count once. Diffusion and a molecule's landing in its adsorbed state are assumed to have no barrier. An atom joins or leaves a solid, with no barrier, as a bare adatom. On a flat face a lone one usually lies well above the solid, so the last ligand may leave more easily at a real step or island. A metal atom can also do so with one of the face's O, as at a kink, and in a further run with one halogen. Either can give etching, which may or may not be real. Where DFT's layers of a compound film's own elements, or of Al or Zn, gather into islands, atoms also pass straight between those and the solids, which can speed etching as well as growth, though a step's values are a lone adatom's. Other atoms first have to leave theirs.", "simulation": "Our own mean-field rate equations, with 15 sites a nm² and nothing fitted to measurements, ran from the clean face for up to 100 cycles. Residues can go on building up for thousands, so even a growth that isn't marked as still changing may later fall, or stop. By-products never return, one with a metal, Si or B but no C or H leaves no faster than its vapour pressure in that functional allows (where it isn't also a reactant, and the calculated solids and 100 Pa of O2 can make it up; RPBE's is often many powers of ten above the others', and can give false etching), and the face keeps its structure. In a cycle, residues stay on top and block the face, and a solid that their chemical potentials favour is only noted. The precursor was also run by itself, on the steps that all its cycles on this face share, and once more with its metal's carbides, nitrides, oxides and phosphides free to grow and one atomic layer of the film within reach. Any carbon of its own can also become graphite, with no barrier, in a third such run, and in no other. In those three its own O, and its N except on a nitride, are crowded as its other fragments are. No other solid has a surface of its own, so the model can miss the growth of an oxide that ends a real window. The cycles ended sooner only where they repeated exactly, or were very slow to integrate. Any others are marked as still changing if their deposit varied by over 5% plus 0.005 atoms a nm² in the last 30, unless they swing. A swing's mean can depend on the time steps. Bare foreign adatoms that are under 1e-20 a site name no solid, unless the face also holds islands of them, or bare carbon chains. A gas whose solids weren't calculated is assumed to have another halide's vapour pressure: WI3 takes WCl3's and WI4 takes WCl4's. In rev-vdW-DF2 at 300 °C, 37 pairs of one metal's like chlorides, bromides and iodides, of which at least one was under 100 Pa, differed by a mean 0.8 powers of ten (6% of the free energy of vaporisation), and Mo's and Rh's fluorides by up to 4.", "crowding": "A fragment's binding weakens as in DFT's layers of it, or of one with the same two or more atoms other than H, and steeply beyond the densest, which a small cell can make too sharp for a large ligand. Any other, and NH3, is raised by the layer's spreading pressure times its van der Waals footprint, and if it's volatile by at most its binding. Any attraction in DFT's layers is left out, unless single atoms gather into islands. A gas with a calculated vapour pressure counts as volatile above 1e-4 Pa, a sharp switch that can itself start or stop the growth. Only this cycle's own layers lend their curves, so another cycle on this face may crowd the same fragment differently. A molecule that may lie on top of the layer takes almost no room, so one that evaporates slowly can pile up past a layer. A metal complex's saddle is raised as its reactants are, and any other by the mean of its two sides. There are no hydrogen bonds between unlike species, so NH3 and H2O are hindered too much. In 5678 of our rev-vdW-DF2 calculations of a fragment or a saddle in a layer of another, made after this rule was chosen, the mean rise was 0.52 eV, and 0.80 eV by this rule, whose mean error was 0.50 eV (77% of the rises' mean size). 40% of those layers were of O, CO, Cl or F, and 75% on pure metals. A full layer can jam, since a step's products need their whole size in it, which can give a false lack of growth. Growth can be very sensitive to those sizes: making one residue 7% smaller cut one cycle's a hundredfold, and giving fragments that differ only in H their own sizes, in place of one, moved some onsets by over 200 K, in several functionals alike. The model also assumes that H crowds only H, that bare metal atoms crowd only each other, that a co-reactant's own O, N, halogen, Si, B, Al or Zn species crowd only each other (but for O beside a halide or oxide precursor), and that all the rest crowd each other. In DFT's layers those groups do crowd each other. The assumption stands in for a real layer's defects and for reactions on top of it, so the groups' amounts can add up to more than a real face holds. One further run has a single group. Where a layer was calculated in two cells, and its lone fragment binds more strongly in the wider one than in the narrower, that gain is left out, as is any smaller repulsion."}, "checks_against_measurements": ["This model missed our pass mark against published processes (70% of each outcome right, and temperatures within 50 K, better than guessing their median and 75% in order). So did an earlier version, whose cases guided its changes. It ran at its own doses, on flat faces, and is fitted to no case, but wasn't built blind to any. Growth counted, self-limited or not, at any temperature that the paper tried, unless one foreign solid stayed favoured. The figures are rev-vdW-DF2's. Its new cases are too few for a pass. Of 6 processes that grew the metal, it grew it in 3, but all of those are just old cases with one more dose. In 6 that grew an oxide or a nitride, it grew no metal, but nothing else either. For 7 precursors, its temperatures of decomposition were a mean 219 K from the published ones (42% of the absolute temperature; +162 K with its sign), or 120 K (23%; +40 K) if their carbon can become graphite, against 85 K for guessing their median. Many of the published ones are only upper bounds, and one is disputed. On the old cases, which are no test of the changes, it grew the metal in 19 of the 24 that did (RPBE in 4, and rev-vdW-DF2 in 2 if every adsorbate crowds every other), and wrongly in 3 of the 11 that didn't. It was off by 78 K (16%; +58 K) in 18 lowest reported temperatures of growth, against 47 K for guessing, and by 267 K (50%; +255 K) in 8 of decomposition, or 126 K (24%; +37 K) with graphite, against 86 K. Temperatures outside 50 to 650 °C count as those ends, and without graphite 9 of the 15 precursors didn't decompose below 650 °C. Most of the processes that grew the metal burn the ligands of Ru, Rh or Ir, and none confirms the model's growth from a chloride, or of a silicide or an aluminide.", "The model also missed our pass mark on published processes for Co, Cu, Ni, Pt, W and four nitrides, with no silicide or aluminide among them. They were listed beforehand, but the model was then changed after runs on closely related cycles, and a few weren't calculated. In rev-vdW-DF2 it grew the metal in 13 of 15 that did (7 if every adsorbate crowds every other, and 4 in RPBE), though two of those were only a Cu precursor's own decomposition. The count stayed at 13 until more of nitrogen's steps were added, which made it 14, but that came after these results had been seen, so the gain is no test. It grew the metal in just 2 of 12 more that had been set aside as poorer tests. It grew a conducting nitride in 2 of 10 that did, and only from 450 °C. Of 28 that gave an oxide, another nitride or nothing, it wrongly grew the conductor in 11 (4 with that crowding), and nothing in 14. With O₂ or O₃ as the only co-reactant, all 12 processes of Co, Cu, Ni and W really gave oxides, but it gave the metal in 7. It was off by a mean 122 K (23% of the absolute temperature; +89 K with its sign) in 11 lowest reported temperatures of growth, most of all on the nitrides, against 79 K for guessing their median. In 11 temperatures of decomposition, many only bounds and none on Cu or Ni, it was off by 264 K (51%; +264 K), or 135 K (26%; +84 K) with graphite, against 66 K. Those figures count as 650 °C the 2 that didn't grow below that, and the 7 that didn't decompose (1 with graphite).", "Against the tabulated enthalpies of 26 whole reactions of 12 precursors (halides, carbonyls and RuO₄), for each molecule of precursor, the mean absolute error was 1.57 eV (47% of the mean size) in rev-vdW-DF2, 1.59 (47%) in r²SCAN+rVV10, 1.94 (57%) in optB88-vdW and 1.76 (52%) in RPBE. Every one was too far uphill in every method, so the methods' spread doesn't show this error. VASP repeated three of them in all but RPBE, and was a further 0.05 to 0.36 eV uphill (2% to 13% of the error). In rev-vdW-DF2, 93 differences between them of over 0.3 eV (5.1 on average) were 15% off, and 95% had the right sign. So rev-vdW-DF2 missed our pass mark (0.5 eV and 15%). For 3 that burn two precursors' ligands, the mean absolute error was 5.53 eV (8.9% of the mean size) in rev-vdW-DF2, 4.46 (7.1%) in r²SCAN+rVV10, 5.67 (9.1%) in optB88-vdW and 4.88 (7.8%) in RPBE. So rev-vdW-DF2 missed our pass mark (the same).", "Against 15 barriers of small molecules on Ru, Rh, Ir and NiAl, derived from measurements (three are those of functionals that match molecular beams, one of them RPBE), the mean absolute error was 0.41 eV (46% of the mean size) in rev-vdW-DF2, 0.50 (55%) in r²SCAN+rVV10, 0.35 (39%) in optB88-vdW and 0.16 (18%) in RPBE. On average rev-vdW-DF2 put the 7 from the gas 0.56 eV (77%) too low, the 5 splittings on the surface 0.29 eV (31%) too low and the 3 recombinations 0.28 eV (22%) too high. In rev-vdW-DF2, 29 differences between them of over 0.2 eV (0.87 on average) were 58% off, and 86% had the right sign. So rev-vdW-DF2 missed our pass mark (0.2 eV and 25%, with differences under 50% off and 85% right in sign). RPBE met it. Trends between faces are barely tested. No measured case had a halogen, a precursor or a large ligand, or was on Mo or a silicide.", "Against 9 binding energies of H, O and small molecules on Ru, Rh and Ir, derived from measurements, the mean absolute error was 0.33 eV (29% of the mean size) in rev-vdW-DF2, 0.49 (43%) in r²SCAN+rVV10, 0.33 (29%) in optB88-vdW and 0.29 (25%) in RPBE. In rev-vdW-DF2, all of them were too strong. RPBE's error is mostly that of NH₃ and two alkanes, which it binds too weakly or not at all. In rev-vdW-DF2, 7 differences between them of over 0.2 eV (0.61 on average) were 25% off, and 100% had the right sign. So rev-vdW-DF2 missed our pass mark (0.2 eV and 25%, with differences under 50% off and 85% right in sign). Trends between faces are barely tested. No measured case had a halogen, a precursor or a large ligand, or was on Mo or a compound."], "this_network": {"fragments": 83, "steps": {"with a saddle": 116, "with no saddle on their lowest proposed path": 4, "with an estimated top": 2, "dropped, since a fragment of theirs falls apart by itself": 1}, "layers": 14}, "how_steps_are_given": "Each functional's list is the reaction energy and the barrier (electronic, in eV), and log10 of the rate constant per second at 200, 300 and 400 °C. All are for the bare face, and count from reactants that lie apart, so crowding changes them. A rate is the constant times each reactant's coverage, and a landing's is for one site at its dose's pressure. The bonds and the prefactor are rev-vdW-DF2's, and the prefactor goes with the electronic barrier at 300 °C. The lists of fastest steps rank only scissions, chosen transfers and desorption, and not additions or most other reverse steps, which may be faster.", "cycle": {"simulation": "rev-vdW-DF2's at 400 °C", "outcome": "no growth of W, with solid WC favoured", "route": "A closed route for one unit of film, which doesn't run at any useful rate. It's pieced together from the commonest steps in any of that simulation's cycles, with a preference for taking up a co-reactant and for ordinary by-products. On balance this route takes up no HI.", "net": {"reaction": "W((CH3)3CN)2(N(CH3)2)2(g) + 9 H2(g) → W(s) + 2 N2(g) + 12 CH4(g)", "electronic energy, and free energy at 200, 300 and 400 °C with each gas at 1 bar, in eV": {"rev-vdW-DF2": [-6.73, -9.29, -9.96, -10.6], "r²SCAN+rVV10": [-7.63, -10.18, -10.86, -11.5], "optB88-vdW": [-6.59, -9.14, -9.82, -10.46], "RPBE": [-9.39, -11.94, -12.62, -13.26]}, "agreement": "The functionals agree on the sign at 300 °C, where they differ by up to 2.80 eV, or 26% of its mean size.", "by_other_methods": {"about": "Enthalpy at 298 K, partly from measurement. The gases and the solid's free atoms are in each method, in Gaussians, with rev-vdW-DF2's vibrations. The atoms condense by their elements' measured enthalpies of sublimation (CRC Handbook, 2000), and a compound forms from its elements in rev-vdW-DF2. It has no spin–orbit coupling, whose lowering of a heavy atom would put deposition further downhill. No rate or simulation uses it. Against the tabulated enthalpies of 12 reductions of gaseous halides and oxides by H₂, the mean absolute error was 0.46 eV (20% of the mean size) in ωB97M-V, 0.55 (23%) in ωB97M(2) and 0.35 (15%) in CCSD(T). So ωB97M-V missed our pass mark (0.5 eV and 15%). On the 26 reactions by which the slabs' methods were checked, the mean absolute error was 0.72 eV (21% of the mean size) in ωB97M-V, 0.85 (25%) in ωB97M(2) and 0.32 (9.4%) in CCSD(T). On the 3 that burn ligands, the mean absolute error was 1.68 eV (2.7% of the mean size) in ωB97M-V, 1.68 (2.7%) in ωB97M(2) and 0.32 (2.1%) in CCSD(T) (on the 1 that gave a value). No scored case had Rh or Ir.", "enthalpy_at_25_°C_eV": {"ωB97M-V": -7.99, "ωB97M(2)": -7.19}}}, "doses": [{"dose": "W((CH3)3CN)2(N(CH3)2)2", "sum": "W((CH3)3CN)2(N(CH3)2)2(g) → W(s) + 15 H2(g) + 6 C2* + 4 N*", "steps": [{"step": "W((CH3)3CN)2(N(CH3)2)2(g) → W((CH3)3CN)2(N(CH3)2)2*", "rev-vdW-DF2": [-4.58, 0.0, 3.6, 3.6, 3.5], "r²SCAN+rVV10": [-5.2, 0.0, 3.6, 3.6, 3.5], "optB88-vdW": [-4.61, 0.0, 3.6, 3.6, 3.5], "RPBE": [-0.61, 0.0, -0.2, -1.4, -2.1]}, {"step": "W((CH3)3CN)2(N(CH3)2)2* → W((CH3)3CN)2(N(CH3)2)* + N(CH3)2*", "rev-vdW-DF2": [-0.97, 0.19, 12.0, 12.3, 12.5], "r²SCAN+rVV10": [-1.11, 0.18, 12.1, 12.4, 12.6], "optB88-vdW": [-0.86, 0.2, 11.9, 12.2, 12.5], "RPBE": [-1.41, 0.0, 13.0, 13.1, 13.1], "bonds_at_the_saddle": "W–N 3.57 Å", "log10_prefactor": 14.0}, {"step": "W((CH3)3CN)2(N(CH3)2)* → W((CH3)3CN)2* + N(CH3)2*", "rev-vdW-DF2": [-0.44, 0.96, 2.8, 4.5, 5.7], "r²SCAN+rVV10": [-0.4, 1.01, 2.3, 4.1, 5.3], "optB88-vdW": [-0.46, 1.0, 2.4, 4.1, 5.4], "RPBE": [-0.55, 1.39, -1.8, 0.7, 2.5], "bonds_at_the_saddle": "W–N 2.59 Å", "log10_prefactor": 12.9}, {"step": "W((CH3)3CN)2* → W(CH3C(CH2)(CH3)N)((CH3)3CN)* + H*", "rev-vdW-DF2": [-0.76, 0.68, 6.2, 7.1, 7.8], "r²SCAN+rVV10": [-1.08, 0.5, 8.2, 8.8, 9.2], "optB88-vdW": [-0.46, 0.98, 3.1, 4.5, 5.6], "RPBE": [0.06, 1.5, -2.4, 0.0, 1.7], "bonds_at_the_saddle": "C–H 1.41 Å", "log10_prefactor": 13.2}, {"step": "W(CH3C(CH2)(CH3)N)((CH3)3CN)* → W((CH3)3CN)* + CH3C(CH2)(CH3)N*", "rev-vdW-DF2": [-0.15, 0.86, 5.2, 6.9, 8.0], "r²SCAN+rVV10": [-0.23, 1.01, 3.6, 5.5, 6.9], "optB88-vdW": [-0.17, 0.74, 6.5, 7.9, 8.9], "RPBE": [-0.37, 0.4, 10.2, 10.9, 11.5], "bonds_at_the_saddle": "W–C 3.19 Å", "log10_prefactor": 14.5}, {"step": "W((CH3)3CN)* → W(CH3C(CH2)(CH3)N)* + H*", "rev-vdW-DF2": [-0.2, 0.68, 6.5, 7.6, 8.3], "r²SCAN+rVV10": [-0.3, 0.7, 6.3, 7.4, 8.2], "optB88-vdW": [-0.15, 0.75, 5.8, 7.0, 7.8], "RPBE": [-0.17, 0.72, 6.1, 7.2, 8.0], "bonds_at_the_saddle": "C–H 1.49 Å", "log10_prefactor": 13.5}, {"step": "W(CH3C(CH2)(CH3)N)* → W* + CH3C(CH2)(CH3)N*", "rev-vdW-DF2": [-0.29, 0.15, 11.0, 11.3, 11.5], "r²SCAN+rVV10": [-0.36, 0.14, 11.1, 11.4, 11.6], "optB88-vdW": [-0.22, 0.16, 10.8, 11.1, 11.4], "RPBE": [-0.25, 0.21, 10.4, 10.8, 11.0], "bonds_at_the_saddle": "W–C 2.58 Å", "log10_prefactor": 12.6}, {"step": "CH3C(CH2)(CH3)N* → CH3C(CH3)N* + CH2*", "times": "2", "rev-vdW-DF2": [-0.38, 0.55, 8.2, 9.2, 9.8], "r²SCAN+rVV10": [-0.45, 0.53, 8.4, 9.3, 9.9], "optB88-vdW": [-0.34, 0.59, 7.8, 8.8, 9.5], "RPBE": [-0.37, 0.59, 7.7, 8.7, 9.5], "bonds_at_the_saddle": "C–C 2.09 Å", "log10_prefactor": 14.0}, {"step": "CH3C(CH3)N* → CH3C(CH2)N* + H*", "times": "2", "rev-vdW-DF2": [-0.7, 0.57, 8.0, 8.9, 9.5], "r²SCAN+rVV10": [-0.9, 0.59, 7.8, 8.7, 9.3], "optB88-vdW": [-0.58, 0.65, 7.2, 8.2, 8.9], "RPBE": [-0.59, 0.64, 7.3, 8.3, 9.0], "bonds_at_the_saddle": "C–H 1.54 Å", "log10_prefactor": 13.9}, {"step": "CH3C(CH2)N* → CH3C(CH)N* + H*", "times": "2", "rev-vdW-DF2": [-0.54, 0.35, 10.4, 10.9, 11.2], "r²SCAN+rVV10": [-0.64, 0.35, 10.4, 10.9, 11.3], "optB88-vdW": [-0.54, 0.39, 10.0, 10.6, 11.0], "RPBE": [-0.55, 0.37, 10.2, 10.7, 11.1], "bonds_at_the_saddle": "C–H 1.53 Å", "log10_prefactor": 14.0}, {"step": "CH3C(CH)N* → CH3CN* + CH*", "times": "2", "rev-vdW-DF2": [-0.93, 0.64, 7.1, 8.2, 8.9], "r²SCAN+rVV10": [-1.23, 0.55, 8.1, 9.0, 9.6], "optB88-vdW": [-0.84, 0.73, 6.1, 7.3, 8.2], "RPBE": [-0.96, 0.71, 6.3, 7.6, 8.4], "bonds_at_the_saddle": "C–C 1.91 Å", "log10_prefactor": 13.8}, {"step": "N(CH3)2* → CH3NCH2* + H*", "times": "2", "rev-vdW-DF2": [-0.93, 0.49, 8.7, 9.4, 9.9], "r²SCAN+rVV10": [-1.16, 0.49, 8.6, 9.3, 9.8], "optB88-vdW": [-0.8, 0.57, 7.8, 8.7, 9.3], "RPBE": [-0.86, 0.54, 8.1, 8.9, 9.5], "bonds_at_the_saddle": "C–H 1.47 Å", "log10_prefactor": 13.7}, {"step": "CH3NCH2* → CH3NCH* + H*", "times": "2", "rev-vdW-DF2": [-0.7, 0.27, 11.2, 11.6, 11.9], "r²SCAN+rVV10": [-0.89, 0.28, 11.1, 11.5, 11.8], "optB88-vdW": [-0.64, 0.3, 11.0, 11.4, 11.7], "RPBE": [-0.67, 0.29, 11.0, 11.4, 11.7], "bonds_at_the_saddle": "C–H 1.63 Å", "log10_prefactor": 14.0}, {"step": "CH3NCH* → CH3N* + CH*", "times": "2", "rev-vdW-DF2": [-1.26, 0.59, 7.2, 8.2, 8.9], "r²SCAN+rVV10": [-1.36, 0.69, 6.2, 7.4, 8.2], "optB88-vdW": [-1.29, 0.53, 7.8, 8.7, 9.4], "RPBE": [-1.3, 0.57, 7.4, 8.4, 9.1], "bonds_at_the_saddle": "C–N 2.00 Å", "log10_prefactor": 13.4}, {"step": "CH3CN* → CH2CN* + H*", "times": "2", "rev-vdW-DF2": [0.31, 0.92, 4.6, 6.1, 7.1], "r²SCAN+rVV10": [0.25, 0.96, 4.1, 5.7, 6.8], "optB88-vdW": [0.38, 1.0, 3.7, 5.4, 6.5], "RPBE": [0.41, 1.05, 3.2, 4.9, 6.1], "bonds_at_the_saddle": "C–H 1.59 Å", "log10_prefactor": 14.1}, {"step": "CH2CN* → CHCN* + H*", "times": "2", "rev-vdW-DF2": [-0.27, 0.78, 6.0, 7.2, 8.1], "r²SCAN+rVV10": [-0.45, 0.71, 6.8, 7.9, 8.6], "optB88-vdW": [-0.16, 0.89, 4.8, 6.2, 7.2], "RPBE": [-0.13, 0.92, 4.5, 6.0, 7.0], "bonds_at_the_saddle": "C–H 1.43 Å", "log10_prefactor": 14.1}, {"step": "CHCN* → CN* + CH*", "times": "2", "rev-vdW-DF2": [-1.27, 0.35, 9.8, 10.4, 10.8], "r²SCAN+rVV10": [-1.48, 0.36, 9.7, 10.3, 10.8], "optB88-vdW": [-1.31, 0.33, 10.0, 10.6, 11.0], "RPBE": [-1.34, 0.35, 9.8, 10.4, 10.8], "bonds_at_the_saddle": "C–C 1.94 Å", "log10_prefactor": 13.5}, {"step": "CH3N* → CH2N* + H*", "times": "2", "rev-vdW-DF2": [-0.19, 0.52, 8.1, 8.8, 9.3], "r²SCAN+rVV10": [-0.3, 0.49, 8.4, 9.1, 9.6], "optB88-vdW": [-0.13, 0.6, 7.2, 8.1, 8.7], "RPBE": [-0.11, 0.62, 7.0, 7.9, 8.6], "bonds_at_the_saddle": "C–H 1.56 Å", "log10_prefactor": 13.4}, {"step": "CH2N* → HCN* + H*", "times": "2", "rev-vdW-DF2": [-0.84, 0.38, 10.5, 10.9, 11.3], "r²SCAN+rVV10": [-1.12, 0.27, 11.6, 11.9, 12.1], "optB88-vdW": [-0.72, 0.49, 9.3, 10.0, 10.5], "RPBE": [-0.79, 0.45, 9.7, 10.3, 10.7], "bonds_at_the_saddle": "C–H 1.45 Å", "log10_prefactor": 14.3}, {"step": "HCN* → CN* + H*", "times": "2", "rev-vdW-DF2": [-0.06, 1.19, 2.1, 4.1, 5.5], "r²SCAN+rVV10": [-0.16, 1.24, 1.5, 3.6, 5.1], "optB88-vdW": [-0.03, 1.22, 1.8, 3.8, 5.3], "RPBE": [-0.04, 1.24, 1.5, 3.6, 5.1], "bonds_at_the_saddle": "C–H 1.61 Å", "log10_prefactor": 14.5}, {"step": "CN* → C* + N*", "times": "4", "rev-vdW-DF2": [-0.63, 1.5, -2.3, 0.4, 2.3], "r²SCAN+rVV10": [-0.75, 1.57, -3.1, -0.3, 1.8], "optB88-vdW": [-0.63, 1.48, -2.1, 0.6, 2.5], "RPBE": [-0.54, 1.49, -2.2, 0.5, 2.4], "bonds_at_the_saddle": "C–N 1.85 Å", "log10_prefactor": 13.6}, {"step": "CH2* → CH* + H*", "times": "2", "rev-vdW-DF2": [-0.88, 0.18, 11.9, 12.1, 12.2], "r²SCAN+rVV10": [-1.08, 0.09, 12.8, 12.9, 12.9], "optB88-vdW": [-0.86, 0.22, 11.4, 11.7, 11.9], "RPBE": [-0.92, 0.15, 12.2, 12.3, 12.5], "bonds_at_the_saddle": "C–H 1.46 Å", "log10_prefactor": 13.7}, {"step": "CH* → C* + H*", "times": "8", "rev-vdW-DF2": [0.11, 1.28, 0.6, 2.8, 4.4], "r²SCAN+rVV10": [0.01, 1.27, 0.7, 2.9, 4.4], "optB88-vdW": [0.17, 1.33, 0.1, 2.3, 4.0], "RPBE": [0.25, 1.32, 0.2, 2.5, 4.1], "bonds_at_the_saddle": "C–H 1.58 Å", "log10_prefactor": 14.1}, {"step": "2 C* → C2*", "times": "6", "rev-vdW-DF2": [-0.17, 1.71, -4.8, -1.7, 0.5], "r²SCAN+rVV10": [-0.07, 1.87, -6.5, -3.1, -0.7], "optB88-vdW": [-0.24, 1.65, -4.1, -1.1, 1.0], "RPBE": [-0.37, 1.5, -2.5, 0.2, 2.2], "bonds_at_the_saddle": "C–C 2.04 Å", "log10_prefactor": 13.4}, {"step": "2 H* → H2*", "times": "15", "rev-vdW-DF2": [1.03, 1.07, 2.5, 4.6, 6.0], "r²SCAN+rVV10": [1.21, 1.23, 0.6, 3.0, 4.8], "optB88-vdW": [1.0, 1.05, 2.8, 4.7, 6.1], "RPBE": [1.01, 1.06, 2.7, 4.7, 6.1], "bonds_at_the_saddle": "H–H 1.05 Å", "log10_prefactor": 14.0}, {"step": "H2* → H2(g)", "times": "15", "rev-vdW-DF2": [0.43, 0.43, 10.3, 11.0, 11.5], "r²SCAN+rVV10": [0.58, 0.58, 8.8, 9.7, 10.4], "optB88-vdW": [0.37, 0.37, 11.0, 11.5, 11.9], "RPBE": [0.25, 0.25, 12.2, 12.6, 12.8], "log10_prefactor": 14.8}, {"step": "W* → W(s)", "reaction_energy_eV": {"rev-vdW-DF2": -1.3, "r²SCAN+rVV10": -1.36, "optB88-vdW": -1.22, "RPBE": -1.2}}]}, {"dose": "HI", "sum": "4 N* → 2 N2(g)", "steps": [{"step": "2 N* → N2*", "times": "2", "rev-vdW-DF2": [2.17, 2.52, -13.3, -8.6, -5.3], "r²SCAN+rVV10": [2.31, 2.74, -15.6, -10.6, -7.0], "optB88-vdW": [2.24, 2.54, -13.4, -8.8, -5.5], "RPBE": [2.15, 2.49, -12.9, -8.3, -5.1], "bonds_at_the_saddle": "N–N 1.79 Å", "log10_prefactor": 13.5}, {"step": "N2* → N2(g)", "times": "2", "rev-vdW-DF2": [1.7, 1.7, -1.6, 1.5, 3.6], "r²SCAN+rVV10": [2.02, 2.02, -5.1, -1.4, 1.2], "optB88-vdW": [1.55, 1.55, 0.0, 2.8, 4.8], "RPBE": [0.9, 0.9, 6.9, 8.5, 9.7], "log10_prefactor": 16.4}]}, {"dose": "H2", "sum": "24 H2(g) + 6 C2* → 12 CH4(g)", "steps": [{"step": "H2(g) → H2*", "times": "24", "rev-vdW-DF2": [-0.43, 0.0, 5.8, 5.7, 5.7], "r²SCAN+rVV10": [-0.58, 0.0, 5.8, 5.7, 5.7], "optB88-vdW": [-0.37, 0.0, 5.8, 5.7, 5.7], "RPBE": [-0.25, 0.0, 5.8, 5.7, 5.7]}, {"step": "H2* → 2 H*", "times": "24", "rev-vdW-DF2": [-1.03, 0.04, 13.0, 13.1, 13.0], "r²SCAN+rVV10": [-1.21, 0.02, 13.0, 13.1, 13.1], "optB88-vdW": [-1.0, 0.06, 12.9, 12.9, 12.9], "RPBE": [-1.01, 0.05, 13.0, 13.0, 13.0], "bonds_at_the_saddle": "H–H 1.05 Å", "log10_prefactor": 13.4}, {"step": "C2* + H* → CHC*", "times": "6", "rev-vdW-DF2": [0.15, 1.16, 1.2, 3.4, 4.9], "r²SCAN+rVV10": [0.28, 1.31, -0.4, 2.0, 3.7], "optB88-vdW": [0.13, 1.17, 1.1, 3.3, 4.8], "RPBE": [0.12, 1.2, 0.8, 3.0, 4.6], "bonds_at_the_saddle": "C–H 1.61 Å", "log10_prefactor": 13.6}, {"step": "CHC* + H* → C2H2*", "times": "6", "rev-vdW-DF2": [0.01, 1.15, 1.4, 3.6, 5.1], "r²SCAN+rVV10": [0.11, 1.32, -0.4, 2.1, 3.8], "optB88-vdW": [-0.02, 1.16, 1.4, 3.5, 5.0], "RPBE": [-0.02, 1.19, 1.0, 3.2, 4.8], "bonds_at_the_saddle": "C–H 1.66 Å", "log10_prefactor": 13.7}, {"step": "C2H2* → 2 CH*", "times": "6", "rev-vdW-DF2": [-0.2, 1.08, 2.3, 4.3, 5.6], "r²SCAN+rVV10": [-0.34, 1.09, 2.2, 4.2, 5.5], "optB88-vdW": [-0.21, 1.08, 2.4, 4.3, 5.7], "RPBE": [-0.24, 1.09, 2.2, 4.2, 5.6], "bonds_at_the_saddle": "C–C 1.97 Å", "log10_prefactor": 13.8}, {"step": "CH* + H* → CH2*", "times": "12", "rev-vdW-DF2": [0.88, 1.07, 1.9, 3.9, 5.3], "r²SCAN+rVV10": [1.08, 1.17, 0.8, 3.0, 4.5], "optB88-vdW": [0.86, 1.09, 1.7, 3.7, 5.1], "RPBE": [0.92, 1.08, 1.8, 3.8, 5.2], "bonds_at_the_saddle": "C–H 1.46 Å", "log10_prefactor": 13.2}, {"step": "CH2* + H* → CH3*", "times": "12", "rev-vdW-DF2": [0.43, 1.01, 2.6, 4.5, 5.9], "r²SCAN+rVV10": [0.52, 1.14, 1.2, 3.4, 4.9], "optB88-vdW": [0.39, 1.0, 2.7, 4.6, 6.0], "RPBE": [0.39, 1.01, 2.6, 4.5, 5.9], "bonds_at_the_saddle": "C–H 1.69 Å", "log10_prefactor": 13.4}, {"step": "CH3* + H* → CH4*", "times": "12", "rev-vdW-DF2": [0.86, 1.56, -2.5, 0.6, 2.7], "r²SCAN+rVV10": [1.15, 1.82, -5.2, -1.7, 0.7], "optB88-vdW": [0.69, 1.47, -1.5, 1.3, 3.3], "RPBE": [0.42, 1.4, -0.8, 2.0, 3.9], "bonds_at_the_saddle": "C–H 1.50 Å", "log10_prefactor": 14.3}, {"step": "CH4* → CH4(g)", "times": "12", "rev-vdW-DF2": [0.12, 0.12, 11.3, 11.3, 11.3], "r²SCAN+rVV10": [0.15, 0.15, 11.0, 11.0, 11.1], "optB88-vdW": [0.15, 0.15, 10.9, 11.0, 11.0], "RPBE": [-0.07, 0.0, 13.0, 13.0, 12.7], "log10_prefactor": 12.4}]}]}, "competing_reactions": {"fastest_steps_of_each_reactant_and_ligand": {"W((CH3)3CN)2(N(CH3)2)2*": [{"step": "W((CH3)3CN)2(N(CH3)2)2* → W((CH3)3CN)2(N(CH3)2)* + N(CH3)2*", "values": "as above"}, {"step": "W((CH3)3CN)2(N(CH3)2)2* → W(CH3C(CH2)(CH3)N)((CH3)3CN)(N(CH3)2)2* + H*", "rev-vdW-DF2": [-0.68, 0.55, 8.5, 9.3, 9.8], "r²SCAN+rVV10": [-0.81, 0.58, 8.1, 9.0, 9.6], "optB88-vdW": [-0.56, 0.64, 7.5, 8.5, 9.2], "RPBE": [-0.55, 0.68, 7.1, 8.2, 8.9], "bonds_at_the_saddle": "C–H 1.51 Å", "log10_prefactor": 14.1}, {"step": "W((CH3)3CN)2(N(CH3)2)2* → W((CH3)3CN)2(CH3NCH2)(N(CH3)2)* + H*", "rev-vdW-DF2": [-1.07, 0.54, 8.3, 9.1, 9.7], "r²SCAN+rVV10": [-1.29, 0.51, 8.5, 9.3, 9.8], "optB88-vdW": [-0.92, 0.7, 6.6, 7.7, 8.5], "RPBE": [-1.03, 0.88, 4.7, 6.1, 7.1], "bonds_at_the_saddle": "C–H 1.54 Å", "log10_prefactor": 13.8}, {"step": "W((CH3)3CN)2(N(CH3)2)2* → W((CH3)3CN)2(N(CH3)2)2(g)", "rev-vdW-DF2": [4.58, 4.58, -25.4, -16.9, -10.9], "r²SCAN+rVV10": [5.2, 5.2, -32.0, -22.3, -15.5], "optB88-vdW": [4.61, 4.61, -25.8, -17.2, -11.1], "RPBE": [0.61, 0.61, 13.0, 13.1, 13.1], "log10_prefactor": 23.4}], "HI*": [{"step": "HI* → H* + I*", "rev-vdW-DF2": [-2.4, 0.02, 12.6, 12.6, 12.6], "r²SCAN+rVV10": [-2.66, 0.01, 12.7, 12.7, 12.7], "optB88-vdW": [-2.37, 0.03, 12.5, 12.5, 12.6], "RPBE": [-2.34, 0.05, 12.3, 12.4, 12.4], "bonds_at_the_saddle": "I–H 1.75 Å", "log10_prefactor": 12.8}, {"step": "N(CH3)2* + HI* → HN(CH3)2* + I*", "rev-vdW-DF2": [-1.66, 0.45, 8.2, 9.0, 9.6], "r²SCAN+rVV10": [-1.79, 0.53, 7.4, 8.4, 9.1], "optB88-vdW": [-1.69, 0.4, 8.7, 9.5, 10.0], "RPBE": [-1.85, 0.38, 8.9, 9.7, 10.2], "bonds_at_the_saddle": "I–H 1.73 Å, N–H 2.18 Å", "log10_prefactor": 13.0}, {"step": "HI* → HI(g)", "rev-vdW-DF2": [0.84, 0.84, 6.5, 8.0, 9.0], "r²SCAN+rVV10": [0.99, 0.99, 5.0, 6.7, 7.9], "optB88-vdW": [0.79, 0.79, 7.1, 8.4, 9.4], "RPBE": [0.26, 0.26, 12.8, 13.1, 13.1], "log10_prefactor": 15.4}], "H2*": [{"step": "H2* → 2 H*", "values": "as above"}, {"step": "H2* → H2(g)", "values": "as above"}], "(CH3)3CN*": [{"step": "(CH3)3CN* → CH3C(CH2)(CH3)N* + H*", "rev-vdW-DF2": [-0.32, 0.85, 5.2, 6.5, 7.4], "r²SCAN+rVV10": [-0.48, 0.87, 5.0, 6.4, 7.3], "optB88-vdW": [-0.18, 0.95, 4.1, 5.6, 6.7], "RPBE": [-0.12, 0.98, 3.8, 5.3, 6.4], "bonds_at_the_saddle": "C–H 1.56 Å", "log10_prefactor": 14.0}], "N(CH3)2*": [{"step": "N(CH3)2* → CH3NCH2* + H*", "values": "as above"}, {"step": "N(CH3)2* + HI* → HN(CH3)2* + I*", "values": "as above"}]}, "the_precursor_alone": {"about": "One dose and purge of the precursor on the clean face at 400 °C, in rev-vdW-DF2's simulation.", "gases_given_off_less_taken_up_per_nm2": {"H2(g)": 11, "W((CH3)3CN)2(N(CH3)2)2(g)": -0.76, "N2(g)": 0.04, "CH3C(CH2)CH3(g)": 0.0084}, "left_on_each_nm2": {"C2*": 4.5, "N*": 2.9, "C*": 0.061}, "one_of_its_routes": "W((CH3)3CN)2(N(CH3)2)2(g) → W(s) + 15 H2(g) + 6 C2* + 4 N*", "steps": [{"step": "W((CH3)3CN)2(N(CH3)2)2(g) → W((CH3)3CN)2(N(CH3)2)2*", "values": "as above"}, {"step": "W((CH3)3CN)2(N(CH3)2)2* → W((CH3)3CN)2(N(CH3)2)* + N(CH3)2*", "values": "as above"}, {"step": "W((CH3)3CN)2(N(CH3)2)* → W((CH3)3CN)2* + N(CH3)2*", "values": "as above"}, {"step": "W((CH3)3CN)2* → W(CH3C(CH2)(CH3)N)((CH3)3CN)* + H*", "values": "as above"}, {"step": "W(CH3C(CH2)(CH3)N)((CH3)3CN)* → W((CH3)3CN)* + CH3C(CH2)(CH3)N*", "values": "as above"}, {"step": "W((CH3)3CN)* → W(CH3C(CH2)(CH3)N)* + H*", "values": "as above"}, {"step": "W(CH3C(CH2)(CH3)N)* → W* + CH3C(CH2)(CH3)N*", "values": "as above"}, {"step": "CH3C(CH2)(CH3)N* → CH3C(CH3)N* + CH2*", "times": "2", "values": "as above"}, {"step": "CH3C(CH3)N* → CH3C(CH2)N* + H*", "times": "2", "values": "as above"}, {"step": "CH3C(CH2)N* → CH3C(CH)N* + H*", "times": "2", "values": "as above"}, {"step": "CH3C(CH)N* → CH3CN* + CH*", "times": "2", "values": "as above"}, {"step": "N(CH3)2* → CH3NCH2* + H*", "times": "2", "values": "as above"}, {"step": "CH3NCH2* → CH3NCH* + H*", "times": "2", "values": "as above"}, {"step": "CH3NCH* → CH3N* + CH*", "times": "2", "values": "as above"}, {"step": "CH3CN* → CH2CN* + H*", "times": "2", "values": "as above"}, {"step": "CH2CN* → CHCN* + H*", "times": "2", "values": "as above"}, {"step": "CHCN* → CN* + CH*", "times": "2", "values": "as above"}, {"step": "CH3N* → CH2N* + H*", "times": "2", "values": "as above"}, {"step": "CH2N* → HCN* + H*", "times": "2", "values": "as above"}, {"step": "HCN* → CH* + N*", "times": "2", "rev-vdW-DF2": [-0.8, 0.97, 3.3, 5.0, 6.3], "r²SCAN+rVV10": [-0.92, 1.04, 2.6, 4.5, 5.8], "optB88-vdW": [-0.84, 0.92, 3.9, 5.5, 6.7], "RPBE": [-0.83, 0.98, 3.2, 5.0, 6.2], "bonds_at_the_saddle": "C–N 2.00 Å", "log10_prefactor": 13.6}, {"step": "CN* → C* + N*", "times": "2", "values": "as above"}, {"step": "CH2* → CH* + H*", "times": "2", "values": "as above"}, {"step": "CH* → C* + H*", "times": "10", "values": "as above"}, {"step": "2 C* → C2*", "times": "6", "values": "as above"}, {"step": "2 H* → H2*", "times": "15", "values": "as above"}, {"step": "H2* → H2(g)", "times": "15", "values": "as above"}, {"step": "W* → W(s)", "values": "as above"}]}, "by_thermodynamics": {"about": "Each reactant's most favourable overall reaction by itself or with the film, whatever its rate, among the calculated solids and this network's gases, by rev-vdW-DF2's free energy at 300 °C.", "W((CH3)3CN)2(N(CH3)2)2": {"reaction": "19 W(s) + W((CH3)3CN)2(N(CH3)2)2(g) → 4 W2N(s) + 12 WC(s) + 15 H2(g)", "electronic energy, and free energy at 200, 300 and 400 °C with each gas at 1 bar, in eV": {"rev-vdW-DF2": [-3.32, -14.01, -15.5, -17.01], "r²SCAN+rVV10": [-1.7, -12.39, -13.88, -15.39], "optB88-vdW": [-2.78, -13.46, -14.96, -16.47], "RPBE": [2.72, -7.97, -9.46, -10.97]}, "agreement": "The functionals agree on the sign at 300 °C, where they differ by up to 6.04 eV, or 45% of its mean size."}, "HI": {"reaction": "1/2 W(s) + HI(g) → 1/2 WI2(s) + 1/2 H2(g)", "electronic energy, and free energy at 200, 300 and 400 °C with each gas at 1 bar, in eV": {"rev-vdW-DF2": [-0.63, -0.16, -0.07, 0.02], "r²SCAN+rVV10": [-0.69, -0.21, -0.12, -0.03], "optB88-vdW": [-0.75, -0.27, -0.18, -0.09], "RPBE": [-0.26, 0.22, 0.31, 0.4]}, "agreement": "The functionals disagree on the sign at 300 °C, where they differ by up to 0.49 eV, or 288% of its mean size."}, "H2": "none"}, "decomposition_in_the_gas": {"method": "Single points in Gaussian bases in our DFT code, on PBE0-D3(BJ) structures, for the single steps that a search with the learned potential OrbMol-v2 found likeliest. Saddles have transition-state theory's rates, and bonds that break without one a ceiling, from rejoining at every collision. The rates are for 10 Pa of the vapour in 100 Pa of N2, and are forward ones alone, so less is lost where the products rejoin. Surfaces, chains and routes of several steps aren't counted, and can be far faster. Against 5 measured rates of silanes' and aluminium alkyls' eliminations at high pressure, the rates were off by a mean factor of 18.1 in ωB97M-V, 19.8 in PBE0-D3(BJ) and 86.0 in r²SCAN-D4. As free-energy barriers, in ωB97M-V, 8 differences between them of over 0.2 eV (0.68 on average) were 29% off, and 100% had the right sign. So ωB97M-V missed our pass mark (tenfold, with differences under 50% off and 85% right in sign). No transition metal's rate was checked, nor the slowing at low pressure. These rates aren't in the simulation.", "W((CH3)3CN)2(N(CH3)2)2": {"fastest_at_400_°C": "W((CH3)3CN)2(N(CH3)2)2 → W((CH3)3CN)2(CH3NCH2) + HN(CH3)2", "log10 of the calculated channels' forward rate per second at 200, 300 and 400 °C": {"ωB97M-V": [-10.3, -5.3, -1.9], "PBE0-D3(BJ)": [-10.3, -5.1, -1.4], "r²SCAN-D4": [-8.5, -3.5, -0.1], "ωB97M(2)": [-10.2, -5.3, -1.8]}}, "HI": {"fastest_at_400_°C": "HI → H + I", "log10 of a ceiling on the calculated channels' forward rate per second at 200, 300 and 400 °C": {"ωB97M-V": [-24.1, -18.8, -15.0], "PBE0-D3(BJ)": [-24.3, -18.9, -15.1], "r²SCAN-D4": [-24.6, -19.2, -15.3], "ωB97M(2)": [-24.9, -19.4, -15.6], "CCSD(T)": [-25.1, -19.6, -15.7]}}, "H2": {"fastest_at_400_°C": "H2 → 2 H", "log10 of a ceiling on the calculated channels' forward rate per second at 200, 300 and 400 °C": {"ωB97M-V": [-39.8, -31.6, -25.8], "PBE0-D3(BJ)": [-38.0, -30.1, -24.5], "r²SCAN-D4": [-39.4, -31.3, -25.6], "ωB97M(2)": [-39.8, -31.6, -25.8], "CCSD(T)": [-40.2, -31.9, -26.1]}}}}, "simulated_growth": {"about": "Simulated every 25 °C. Growth is the metal's atoms a nm² in the last cycle, and counts from 0.15. It's unlimited, as in chemical vapour deposition, if it's over 30 or if a dose of the precursor by itself still deposits over a quarter as much after 200 to 1,900 s of it, on the shared steps, which lack any traps or routes that this cycle's add. That deposit may then still be changing, by tenfold or more. What one reactant deposits otherwise is named at about that share, and etching is a net loss of the metal. Such rates assume an endless supply of gas. Self-limited growth needn't be saturated, since the cycle may clear the residues that stop a reactant by itself. A window is where growth is self-limited, the metal's share of the deposit is within 9 at.% of the film's, the precursor doesn't go on depositing with its residues, and no foreign solid is named. One is named only if it's favoured at the end of every dose (in unlimited growth, of the precursor's), among the elements and the incomplete set of compounds, nearly all binary, that were calculated. The face also has to hold over one atom a nm² of each of its foreign elements, even if only in whole ligands, so a solid may be favoured within a window too. Of several, the one that gains most for each of its atoms is named, though another may be more stable. All four functionals put every checked deposition from a halide, a carbonyl or RuO4 too far uphill, by about half of its enthalpy's mean size, so a lack of growth, or etching, may be false even where they agree.", "doubt": "The precursor's carbon has no sink in the model's main runs, so any that stays shuts the face, and limits the growth by assumption. A lack of deposition by the precursor alone, or a window's upper end, is therefore no sign that it's stable. In the other limit, if its carbon can also become graphite with no barrier, which may be too easy, the precursor alone first goes on depositing at 450 °C in rev-vdW-DF2. Only bare C atoms and chains become graphite, so any other fragments can jam the face, and delay that by over 100 K.", "rev-vdW-DF2": {"outcomes": {"50 to 650 °C": "no growth of W, with solid WC favoured"}, "°C": [100, 150, 200, 250, 300, 350, 400], "W in a cycle": [0, 0, 0, 0, 0, 0, 0], "W from the precursor alone, with no sink for its carbon": [0, 0, 0, 0, 0, 0, 0], "W from the precursor alone, if its residues can form solids, and its carbon graphite, with no barrier": [0, 0, 0, 0, 0, 0, 0.022], "C left in broken ligands by its first dose": [12, 12, 11, 10, 10, 9.5, 9.0], "at_400_°C_where_the_cycles_give_no_growth": {"left_on_each_nm2": {"I*": 6.9, "C2*": 6.0, "N*": 1.1, "C*": 0.11}, "most_limiting_step": "The face is still slowly filling with C, of which the doses remove less than they bring."}}, "r²SCAN+rVV10": {"outcomes": {"50 to 650 °C": "no growth of W, with solid WC favoured"}, "°C": [100, 150, 200, 250, 300, 350, 400], "W in a cycle": [0, 0, 0, 0, 0, 0, 0], "W from the precursor alone, with no sink for its carbon": [0, 0, 0, 0, 0, 0, 0], "W from the precursor alone, if its residues can form solids, and its carbon graphite, with no barrier": [0, 0, 0, 0, 0, 0, 0], "C left in broken ligands by its first dose": [11, 12, 11, 10, 10, 9.8, 9.5], "at_400_°C_where_the_cycles_give_no_growth": {"left_on_each_nm2": {"I*": 7.0, "C2*": 5.0, "N*": 2.3}, "most_limiting_step": "The face is still slowly filling with C, of which the doses remove less than they bring."}}, "optB88-vdW": {"outcomes": {"50 °C": "no growth of W, with solid WC favoured", "75 to 125 °C": "no growth of W, with solid C favoured", "150 to 650 °C": "no growth of W, with solid WC favoured"}, "°C": [100, 150, 200, 250, 300, 350, 400], "W in a cycle": [0, 0, 0, 0, 0, 0, 0], "W from the precursor alone, with no sink for its carbon": [0, 0, 0, 0, 0, 0, 0], "W from the precursor alone, if its residues can form solids, and its carbon graphite, with no barrier": [0, 0, 0, 0, 0, 0, 0.022], "C left in broken ligands by its first dose": [9.0, 12, 11, 10, 9.8, 9.5, 8.8], "at_400_°C_where_the_cycles_give_no_growth": {"left_on_each_nm2": {"I*": 6.8, "C2*": 5.9, "N*": 1.1, "C*": 0.16}, "most_limiting_step": "The face is still slowly filling with C, of which the doses remove less than they bring."}}, "RPBE": {"outcomes": {"50 to 650 °C": "no growth of W"}, "°C": [100, 150, 200, 250, 300, 350, 400], "W in a cycle": [0, 0, 0, 0, 0, 0, 0], "W from the precursor alone, with no sink for its carbon": [0, 0, 0, 0, 0, 0, 0], "W from the precursor alone, if its residues can form solids, and its carbon graphite, with no barrier": [0, 0, 0, 0, 0, 0, 0], "C left in broken ligands by its first dose": [1.1, 0.96, 1.1, 2.8, 2.0, 1.3, 0.81], "at_400_°C_where_the_cycles_give_no_growth": {"left_on_each_nm2": {"I*": 5.0, "C2*": 2.2, "N*": 1.6, "C*": 0.22}, "most_limiting_step": "The face is still slowly filling with C and N, of which the doses remove less than they bring."}}, "rev-vdW-DF2, if every adsorbate crowds every other": {"50 to 650 °C": "no growth of W, with solid WC favoured"}, "rev-vdW-DF2, if a metal atom can join or leave the film with one halogen, as at a kink": {"50 to 650 °C": "no growth of W, with solid WC favoured"}}, "one_simulated_cycle": {"about": "Cycle 100 of rev-vdW-DF2's simulation at 400 °C, on each nm². Only the largest amounts are given.", "doses": [{"dose": "W((CH3)3CN)2(N(CH3)2)2", "gases_given_off_less_taken_up": {"H2(g)": 0.02}, "left_after_its_purge": {"I*": 6.9, "C2*": 6.0, "N*": 1.1, "C*": 0.1}}, {"dose": "HI", "gases_given_off_less_taken_up": {"HI(g)": -150, "H2(g)": 76, "I2(g)": 76, "I(g)": 0.89}, "left_after_its_purge": {"I*": 7.0, "C2*": 6.0, "N*": 1.1, "C*": 0.11}}, {"dose": "H2", "gases_given_off_less_taken_up": {"HI(g)": 0.14, "H2(g)": -0.073, "I(g)": 0.006}, "left_after_its_purge": {"I*": 6.9, "C2*": 6.0, "N*": 1.1, "C*": 0.11}}], "atoms_still_piling_up_in_each_cycle": {"C": 0.013}}, "simulated_window_up_to_400_°C": {"rev-vdW-DF2": "none", "r²SCAN+rVV10": "none", "optB88-vdW": "none", "RPBE": "none", "agreement": "No functional has one.", "rev-vdW-DF2, if every adsorbate crowds every other": "none", "rev-vdW-DF2, if a metal atom can join or leave the film with one halogen, as at a kink": "none"}}